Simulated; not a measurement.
{"step": "SiH3Br* → SiH2Br* + H*", "face": "NbSi₂(10-12)", "about": "Part of a network of reactions for the thermal atomic layer deposition of NbSi2 on itself. The slab was cut from the crystal at rev-vdW-DF2's lattice (a = 4.810, c = 6.607 Å), and is 7.6 Å thick, with its lowest 52% of atoms held and Si outermost. In rev-vdW-DF2 it had the lowest surface energy, by only 1 to 3%, of 24 endings of 6 low-index faces that aren't polar, each in its smallest cell, at chemical potentials midway between those of the film's equilibria with its two neighbouring solids. In rev-vdW-DF2's tests of this slab with Cl, CO and an adatom, a finer k-mesh than the energies' moved an energy of adsorption by up to 0.006 eV (0.5%), a wider cell (where the site was the same) by 0.01 eV (1.0%), and more held layers by 0.03 eV (2.5%), where the percentages are of those energies' mean size.", "method": "Plane-wave PAW DFT in our DFT code. rev-vdW-DF2 made the structures and vibrations, from starts that learned potentials proposed, and r²SCAN+rVV10, optB88-vdW and RPBE are single points on those structures. optB88-vdW is close kin to rev-vdW-DF2, so their agreement shows little, and RPBE has no dispersion, so it binds large fragments too weakly. A star marks what is adsorbed. Each fragment is alone in its cell on a clean face, where a film that grows is crowded and rough. Energies are electronic, with no zero-point energy unless they say so. The slab is Nb27Si60, with its lowest 45 atoms held, in a cell of 1.53 nm² by 22.5 Å, with a dipole correction. Its k-mesh is 2×2 shifted for structures and 3×3 shifted for energies, which are extrapolated from a Gaussian smearing of 0.2 eV. Each energy had a search for lower electronic states. rev-vdW-DF2's also tested for a magnet, and the other methods have spin only where it found one. Wavenumbers are with the slab held still, so by the reduced mass the stretch of a bond to one of its atoms is too low, by up to about half where that atom is much the lighter. Reactants and products are each at their lowest found, and apart, from runs that aren't among those timed here. For a metal complex that any cycle doses, a whole silane, H2, O2, O3 and N2O, that is only among the forms in which it lands from the gas. Free molecules and solids were relaxed in rev-vdW-DF2 too, in cells and meshes of their own, and each method has one cutoff for them and the slab. Atoms count as bonded within 1.22 times the sum of their covalent radii plus 0.1 Å, and hollows of different stacking aren't told apart.", "search": "The learned potential PET-MAD began 18 scans and 40 guesses with the bonds half made, and refined the lowest, which it also tried at 24 other places. Another learned potential climbed from 32 copies of the lowest tops. DFT tried 4 of the lowest paths, and a lower one may exist. Moves between sites and conformers are taken to be faster than the step. One calculator jumped between all these structures, which is the likely cause of any warning on its trajectory's energy.", "known_errors": ["Against 15 barriers of small molecules on Ru, Rh, Ir and NiAl, derived from measurements (three are those of functionals that match molecular beams, one of them RPBE), the mean absolute error was 0.41 eV (46% of the mean size) in rev-vdW-DF2, 0.50 (55%) in r²SCAN+rVV10, 0.35 (39%) in optB88-vdW and 0.16 (18%) in RPBE. On average rev-vdW-DF2 put the 7 from the gas 0.56 eV (77%) too low, the 5 splittings on the surface 0.29 eV (31%) too low and the 3 recombinations 0.28 eV (22%) too high. In rev-vdW-DF2, 29 differences between them of over 0.2 eV (0.87 on average) were 58% off, and 86% had the right sign. So rev-vdW-DF2 missed our pass mark (0.2 eV and 25%, with differences under 50% off and 85% right in sign). RPBE met it. Trends between faces are barely tested. No measured case had a halogen, a precursor or a large ligand, or was on Mo or a silicide.", "A random 162 steps were searched again on PET-MAD alone, about three times as hard and from another seed. In rev-vdW-DF2 its top was over 0.1 eV lower (about 14% of a typical barrier) in 24, and that much higher in 11. Only 10 of the lower ones were converged saddles that lead to the products, and those were at most 0.5 eV lower.", "As a test of the program alone, VASP made r²SCAN+rVV10 single points on the same structures for 1099 steps of smaller fragments without spin. Its barriers differed from our DFT code's by a mean 0.004 eV (0.6% of their mean size), and by at most 0.03."], "outcome": "The top is a saddle that was converged on DFT's forces, with a negative curvature along its mode. DFT relaxations from its two sides gave the structures before and after it. Those could stop at 0.05 eV/Å, so either may be a shelf and no true minimum.", "top_above_the_reactants_eV": {"rev-vdW-DF2": -0.05, "r²SCAN+rVV10": -0.05, "optB88-vdW": -0.03, "RPBE": 0.02, "range": "0.07 eV, of values near zero (0.02 eV without RPBE)"}, "top_above_the_free_molecule_eV": {"rev-vdW-DF2": -1.06, "r²SCAN+rVV10": -1.08, "optB88-vdW": -0.88, "RPBE": -0.21, "range": "0.87 eV, 108% of their mean size (0.20 eV without RPBE)", "signs": "agree"}, "reaction_energy_eV": {"rev-vdW-DF2": -0.54, "r²SCAN+rVV10": -0.64, "optB88-vdW": -0.47, "RPBE": -0.47, "range": "0.17 eV, 32% of their mean size (0.17 eV without RPBE)", "signs": "agree"}, "rates": {"about": "By transition-state theory, at kT/h over the highest in free energy of the top and the two sides, with no tunnelling, diffusion or count of equivalent paths. Where two fragments meet, a constant is per site, and is to be multiplied by both coverages. The adsorbate's atoms vibrate harmonically on a rigid slab, with imaginary modes and those under 50 cm⁻¹ raised to that, which understates the entropy of what is loosely bound.", "°C": [200, 300, 400], "forward": "In every method its free energy only falls, so it's at the theory's ceiling of kT/h, about 1e13 per s.", "backward": {"rev-vdW-DF2_zero_point_change_to_the_top_eV": -0.02, "rev-vdW-DF2_prefactor_over_the_top_at_300_°C_per_s": "1.5e+13", "log10_rate_constant_per_s": {"rev-vdW-DF2": [7.1, 8.2, 9.1], "r²SCAN+rVV10": [6.0, 7.4, 8.3], "optB88-vdW": [7.9, 8.9, 9.6], "RPBE": [7.9, 8.9, 9.6], "range": [1.9, 1.5, 1.3], "range_without_RPBE": [1.9, 1.5, 1.3]}}, "from_the_gas": {"about": "Of an ideal gas that is trapped at every collision, and then either leaves or takes this step, on 15 sites a nm².", "collisions_per_site_and_s_at_10_Pa": [7700.0, 7000.0, 6400.0], "log10_chance_per_collision": {"rev-vdW-DF2": [0.0, 0.0, 0.0], "r²SCAN+rVV10": [0.0, 0.0, 0.0], "optB88-vdW": [0.0, 0.0, 0.0], "RPBE": [-1.5, -1.8, -1.9], "range": [1.5, 1.8, 1.9], "range_without_RPBE": [0.0, 0.0, 0.0]}}}, "in_rev-vdW-DF2": {"apart": {"SiH3Br*": "Si to 2 Nb and 1 Si; H to 1 Nb (×2)", "H*": "H to 1 Nb and 1 Si", "SiH2Br*": "Si to 2 Nb and 2 Si; H to 1 Nb (×2)"}, "along_the_path": {"before": {"eV_against_the_top_on_the_structures_mesh": 0.0, "parting_Si1–H3_Å": 1.72, "bonded": "Si to 2 Nb and 1 Si; H to 1 Nb (×2)"}, "top": {"eV_against_the_top_on_the_structures_mesh": 0.0, "parting_Si1–H3_Å": 1.89, "bonded": "Si to 2 Nb and 1 Si; H to 1 Nb (×2)"}, "after": {"eV_against_the_top_on_the_structures_mesh": -0.28, "parting_Si1–H3_Å": 2.79, "bonded": "Si to 2 Nb and 1 Si; H to 1 Nb and 1 Si; H to 1 Nb"}}, "at_the_top": {"bonds_to_the_slab_Å": {"Si1–Nb(s)": [2.59, 2.81], "Si1–Si(s)": [2.62], "H3–Nb(s)": [1.87], "H4–Nb(s)": [1.96]}, "own_bonds_Å": {"Si1–H2": 1.49, "Si1–H3": 1.89, "Si1–H4": 1.64, "Si1–Br5": 2.35}, "bader_charge_e": -0.64, "bader_charges_e": {"Si1": 1.57, "H2": -0.62, "H3": -0.38, "H4": -0.6, "Br5": -0.61}, "work_function_eV": {"clean": 4.98, "with_it": 4.99}, "d_band_centre_of_the_bonded_atoms_when_clean_eV": 0.62, "largest_move_of_a_slab_atom_Å": 0.15, "wavenumbers_cm-1": "263i 34 43 113 213 255 337 456 595 701 717 1279 1408 1504 2137", "structure_Å": "Si1 0.00 0.00 1.25; H2 0.77 0.56 2.39; H3 -0.48 1.73 0.66; H4 0.74 -1.46 1.26; Br5 -1.94 -0.59 2.43; Nb(s) -0.26 1.09 -1.09; Nb(s) 1.09 -1.78 -0.63; Si(s) 2.22 0.63 -0.01"}}, "notes": ["In rev-vdW-DF2, r²SCAN+rVV10, optB88-vdW the top lies below the reactants or the products, so the barrier is only the rise to the higher of those."], "doubts": ["Some of these results are doubtful; see the notes after them."], "notes_on_the_results": {"doubts": ["On PET-MAD the molecule broke as it landed in 8 of 40 tries, so it probably also has a faster way to split than this one."]}, "run_times": ["a search for a fragment's poses with the learned potential PET-MAD (92 atoms): 276 s on 16 vCPUs (AMD EPYC).", "a search for a step's saddles with the learned potential PET-MAD (92 atoms): 626 s on 16 vCPUs (Intel Xeon).", "rev-vdW-DF2 search for a saddle and its ends in our DFT code, with the learned potential PET-MAD choosing the steps, 2 runs (92 atoms): 818 to 887 s each on 16 vCPUs (Intel Xeon).", "rev-vdW-DF2 relaxation of a slab in our DFT code (87 atoms): 33 s on 16 vCPUs (AMD EPYC).", "rev-vdW-DF2 single point on a slab in our DFT code, with a search for lower electronic states, 3 runs (87 to 92 atoms): 16 to 256 s each on 16 vCPUs (AMD EPYC).", "r²SCAN+rVV10 single point on a slab in our DFT code, with a search for lower electronic states, 2 runs (87 to 92 atoms): 105 to 126 s each on 16 vCPUs (AMD EPYC).", "optB88-vdW single point on a slab in our DFT code, with a search for lower electronic states, 2 runs (87 to 92 atoms): 36 to 53 s each on 16 vCPUs (AMD EPYC).", "RPBE single point on a slab in our DFT code, with a search for lower electronic states, 2 runs (87 to 92 atoms): 27 to 31 s each on 16 vCPUs (AMD EPYC).", "searches for saddles and their ends with a learned potential, and not DFT (92 atoms): 21 s on one shared H100.", "rev-vdW-DF2 force constants of an adsorbate by finite differences in our DFT code (92 atoms): 451 s on 16 vCPUs (AMD EPYC)."]}